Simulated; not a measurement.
{"film": "amorphous In–Ga oxide (In:Ga = 3:1)", "defect": "one H in an oxygen vacancy", "series": "Single H atoms in oxygen vacancies in amorphous In–Ga oxide (In:Ga = 3:1), from site to site", "method": "Plane-wave PAW DFT in our DFT code, at the one k-point (¼, ¼, ¼) and at the film's own fixed lattice. r²SCAN found the structures, with the middle of a smooth cutoff at 330 eV in the searches and then at 540 eV. HSE06, DD-PBE0 and HISS are single points at those structures, at 510 eV. DD-PBE0 has 1/ε∞ = 0.255 of exact exchange, by the film's calculated ε∞, and HISS is a double range-separated hybrid. An even number of electrons was relaxed without spin, and then tested for a lower magnetic state in r²SCAN, but in the hybrids only at saddles with a narrow gap. \"HSE06, relaxed\" is no single point, but has each structure converged again in HSE06. At each charge DFT relaxed starting structures about the site, and for a full shell that stayed there a learned potential proposed more. The lowest form at the site was taken, which needn't be the lowest in the cell. Where hops were searched, it then settled, step by step, into any lower minimum that it reaches with its electrons kept, either over less than 0.2 eV or, if that minimum is no hop away, by a way no higher than its lowest hop. Values are for the settled form unless they say otherwise. Only forms with the H on metal were searched, and a hydroxyl beside trapped electrons may lie lower. Further electrons count as the defect's if a metal within 4.2 Å of the H has a good share of them, so their trap may be a new bond beside it. Some starts at −1 moved metals or an O by 1 to 3 Å to make room for one, and how fast such a form arises is unknown. The learned potential followed up only the first round of those starts, and only where that gave a new or lower form. A formation energy has the Fermi level at the conduction edge, counts O from ½O₂ and H from ½H₂ at rest, and has Kumagai and Oba's correction for a charge's images. A level (q/q′) is the Fermi level at which those charges tie. Levels are counted from the same method's conduction edge in the perfect cell, with its atoms at rest, so a negative one is in the gap and a positive one in the band. That edge is at Γ, from a 2×2×2 mesh. Electrons that spread over more than a quarter of the atoms are the band's, and give no value. Atoms' shares and charges, lengths and harmonic wavenumbers are r²SCAN's. A free energy adds the ideal gas and three modes for each atom that comes or goes, and no other change in the film's vibrations or edges. To see whether the glass itself had relaxed, each full shell's form was undone, with any missing O put back in the best of up to 25 holes. A form one hop away wasn't, and may include such a gain. It's the end of one of the lowest few hops, and others may end lower. In, Ga and Zn count as bonded to O within 2.65, 2.35 and 2.5 Å, and to H within 2.45, 2.2 and 2.25. A bond to O is broken or made if it passes that by 0.15 Å on both sides. Coordinates are in Å from the O, the vacant site, the H or the middle of two H.", "film's_making": "The film is modelled by 8 cubic, periodic and stoichiometric cells of 180 atoms, with no surface and no hydrogen of their own. A learned potential cooled each from a melt, at 10 K/ps from 1,900 to 700 K, at no pressure. r²SCAN relaxed the cells to zero pressure, though a cube keeps a shear stress of about 1 GPa, and aged them: it put a vacancy (neutral, and +2) or a proton at each O, or a hydride beside each metal atom, relaxed, undid that and relaxed again, and kept any form that was over 0.04 eV lower with no O–O or metal–metal bond. A wider search can still find lower ones. A sputtered or ALD film isn't made so, and its structure may differ.", "known_errors": "At 34 sites r²SCAN's search was repeated with twice the effort and another seed. Of their 60 forms, 49 kept their energy within 0.05 eV. Seven came out lower, by up to 0.4 eV (about 30% of r²SCAN's gap), and four higher, by up to 0.75. Forms in five compositions were relaxed again in cells eight times as large, in r²SCAN at the lower cutoff and with no new search. Some bare vacancies then gave their electrons to the band, and fell by 0.4 to 1.5 eV (30% of r²SCAN's gap or more), so the small cell can hold forms that a film wouldn't. They were all three neutral ones whose filled level lay within 0.3 eV of the conduction edge, three of 13 from there to 0.7, and seven of nine at +1 within 0.6, but none of 13 deeper forms. With electrons kept at the defect, 39 levels moved by 0.05 eV (root mean square; 4% of that gap), and 81 formation energies by 0.06, but 20 others, in which more than five atoms move over 0.5 Å, by 0.18 (15%). At the same structures, 16 r²SCAN levels differed in VASP by 0.04 eV, and 40 formation energies by 0.07 (root mean squares; 3 and 5% of the gap). From each method's conduction edge, 29 levels lay on average 0.57 eV higher in r²SCAN than in the RPA with G₀W₀'s edge, and 0.40 higher in HSE06 (19 and 14% of G₀W₀'s gap). DD-PBE0's and HISS's differed from the RPA's by 2 and 5% of it (root mean squares), though their gaps are 17% wider. Those tests were made before starts that rearrange the film were added at −1. With about twice the starts, that form's energy then stayed within 0.05 eV at 11 of 16 sites, fell at two, by up to 0.7 eV (about half of r²SCAN's gap), and rose at three, by up to 0.5. In cells eight times as large, 20 forms with two electrons trapped beside one H were relaxed again too. Five of the nine whose filled level lay over r²SCAN's conduction edge or within 0.3 eV of it gave them to the band, but none of 11 deeper ones. With their electrons kept, their levels moved by 0.05 eV (root mean square; 3% of r²SCAN's gap). ", "lab_check": "We found no measured thermodynamic level or formation energy of this defect in an amorphous film, so those and their trends with composition are unchecked. In crystalline ZnO, r²SCAN makes H on an O site a shallow donor, as is observed. Five of hydrogen's harmonic wavenumbers in crystalline ZnO and In₂O₃ were 5.3% from measured ones in r²SCAN (root mean square, with the stretches' anharmonicity taken out), which just misses our bar of 5%. This defect's two were 8% low and 5% high. HSE06's gap of amorphous InGaZnO₄ is 21% under measured ones, and DD-PBE0's and HISS's are 8 to 9% over.", "cell": {"atoms": "In54 Ga18 O108", "side_Å": 13.27, "film's_density_g/cm³": 6.51}, "site": "cell 1, site 148 (InGa2), an O that was chosen at random, apart from its cell's others", "that_O_in_the_perfect_film": {"its_metals_(and_how_many_O_each_has)": "Ga at 1.93 Å (5 O), Ga at 1.93 Å (5 O), In at 2.13 Å (5 O)", "Bader_charge_e": -1.32, "electron's_potential_energy_over_the_mean_at_O_eV": 0.23, "atoms_within_3.5_Å_xyz": "O 0.00 0.00 0.00; Ga 1.82 -0.05 0.63; Ga -0.30 -0.12 -1.90; In -0.70 1.15 1.66; O 1.47 1.33 1.90; O 2.05 -1.88 0.05; O 0.38 1.54 -2.47; O -1.37 -1.76 -1.98; O 2.85 0.87 -0.62; O -2.27 2.11 0.57; O 1.07 -1.12 -2.75; O -2.23 0.64 -2.33; O 0.50 -1.89 2.68; In -3.10 -0.99 -1.06; O -3.31 -0.32 0.91; Ga 1.99 2.20 -1.80; In 0.53 -3.30 1.01"}, "cell's_gap_eV": {"r²SCAN": 1.26, "HSE06": 2.26, "DD-PBE0": 3.0, "HISS": 3.22, "HSE06, relaxed": 2.33}, "calculated_static_permittivity_in_the_correction": 15.0, "charges": [{"charge": "+1", "starting_structures": "28", "hydrogen_is": "H on metal", "hydrogen": [{"nearest_O_Å": 2.577, "its_metals": "Ga at 1.76 Å (4 O), In at 1.86 Å (4 O)", "Bader_charge_e": -0.43}], "from_the_chosen_site_Å": 0.65, "film's_change": {"furthest_move": "Ga by 0.74 Å", "move_over_0.5_Å": "1 Ga and 1 O", "bonds_broken": "1 In–O", "bonds_made": "1 Ga–O"}, "atoms_within_3.5_Å_xyz": "H 0.00 0.00 0.00; Ga 1.75 -0.05 0.17; In -0.69 1.22 1.22; O 1.55 1.41 1.50; O 1.74 -1.85 -0.59; O 0.32 -1.91 2.11; O -0.08 1.45 -2.55; O 2.60 0.83 -1.19; O -2.24 2.08 -0.02; O -1.84 0.28 2.68; Ga -0.65 -0.17 -3.25; In 0.37 -3.32 0.38; O 2.89 -0.88 1.53; O -3.47 -0.31 0.21", "H's_wavenumbers_cm⁻¹": [1372, 1185, 593], "formation_energy_eV": {"r²SCAN": 2.63, "HSE06": 2.67, "DD-PBE0": 3.0, "HISS": 3.38, "HSE06, relaxed": 2.73}, "of_which_the_images'_correction_in_r²SCAN_eV": 0.08, "a_lower_form_one_hop_away": {"hop": "from H on metal to a hydroxyl", "barrier_in_r²SCAN_eV": 0.66, "formation_energy_eV": {"r²SCAN": 2.21, "HSE06": 2.12, "DD-PBE0": 2.46, "HISS": 2.91, "HSE06, relaxed": 2.19}}, "to_add_for_a_free_energy_eV": {"for its H, against 0.05 bar of H₂": {"100 °C": 0.31}, "note": "Those two gases can't be in equilibrium together. In H₂, water sets a far lower potential for O, which wasn't calculated."}}, {"charge": "0", "starting_structures": "5, of which 4 gave electrons to the conduction band", "hydrogen_is": "H on metal", "hydrogen": [{"nearest_O_Å": 2.741, "its_metals": "Ga at 1.62 Å (4 O), In at 2.40 Å (4 O)", "Bader_charge_e": -0.47}], "trapped_electrons": {"of_the_highest_filled_level": "In with 4 O has 31% (and gains 0.46 e), In with 5 O has 9% (and gains 0.17 e)", "closest_of_those_metals": "In–In at 3.55 Å, against 3.55 in the perfect film"}, "from_the_chosen_site_Å": 0.5, "film's_change": {"furthest_move": "O by 3.57 Å", "move_over_0.5_Å": "6 O and 3 In", "bonds_broken": "9 In–O", "bonds_made": "9 In–O and 2 Ga–O"}, "trapped_electrons'_Kohn–Sham_level_eV": {"r²SCAN": -0.34, "HSE06": -0.83, "DD-PBE0": -1.52, "HISS": -1.4, "HSE06, relaxed": -0.79}, "formation_energy_eV": {"r²SCAN": 5.39, "HSE06": 5.32, "DD-PBE0": 5.34, "HISS": 5.83, "HSE06, relaxed": 5.33}}, {"charge": "−1", "starting_structures": "92, of which 80 gave electrons to the conduction band and 1 trapped their charge elsewhere in the film", "hydrogen_is": "H on metal", "hydrogen": [{"nearest_O_Å": 2.759, "its_metals": "Ga at 1.62 Å (4 O), In at 2.41 Å (4 O)", "Bader_charge_e": -0.48}], "trapped_electrons": {"of_the_highest_filled_level": "In with 4 O has 26% (and gains 0.73 e), In with 5 O has 14% (and gains 0.39 e)", "closest_of_those_metals": "In–In at 3.02 Å, against 3.55 in the perfect film"}, "from_the_chosen_site_Å": 0.49, "film's_change": {"furthest_move": "O by 3.62 Å", "move_over_0.5_Å": "6 O and 3 In", "bonds_broken": "9 In–O", "bonds_made": "9 In–O and 2 Ga–O"}, "atoms_within_3.5_Å_xyz": "H 0.00 0.00 0.00; Ga -0.06 -0.12 -1.61; In -0.49 1.33 1.96; Ga 2.33 -0.12 1.03; O 1.45 0.92 2.16; O -1.24 -1.85 -1.63; O -1.81 0.67 -2.05; O 0.97 1.42 -2.23; O 2.22 -1.86 0.31; O 1.17 -1.22 -2.53; In -2.86 -0.78 -0.77; O -1.93 2.27 0.76; O -2.93 -0.15 1.22; O 3.15 0.84 -0.30; O -1.20 -3.11 0.91", "H's_wavenumbers_cm⁻¹": [1659, 702, 668], "trapped_electrons'_Kohn–Sham_level_eV": {"r²SCAN": -0.35, "HSE06": -0.88, "DD-PBE0": -1.56, "HISS": -1.38, "HSE06, relaxed": -0.95}, "formation_energy_eV": {"r²SCAN": 5.44, "HSE06": 5.17, "DD-PBE0": 4.87, "HISS": 5.38, "HSE06, relaxed": 5.13}, "of_which_the_images'_correction_in_r²SCAN_eV": 0.07, "to_add_for_a_free_energy_eV": {"note": "Those two gases can't be in equilibrium together. In H₂, water sets a far lower potential for O, which wasn't calculated."}}], "level_(+1/−1)_from_the_conduction_edge_eV": {"r²SCAN": 1.4, "HSE06": 1.25, "DD-PBE0": 0.94, "HISS": 1.0, "HSE06, relaxed": 1.2}, "that_level_with_the_lower_forms_one_hop_away_eV": {"r²SCAN": 1.62, "HSE06": 1.52, "DD-PBE0": 1.2, "HISS": 1.24, "HSE06, relaxed": 1.47}, "stable_charge_at_the_conduction_edge,_before_any_hop": {"r²SCAN": "+1", "HSE06": "+1", "DD-PBE0": "+1", "HISS": "+1", "HSE06, relaxed": "+1"}, "those_methods_agree_on_it": true, "formation_energy_of_this_site's_vacancy_with_no_H,_before_any_settling_elsewhere,_by_charge_eV": {"+2": {"r²SCAN": 2.05, "HSE06": 2.0, "DD-PBE0": 2.65, "HISS": 2.89, "HSE06, relaxed": 2.11}, "0": {"r²SCAN": 3.27, "HSE06": 3.1, "DD-PBE0": 3.12, "HISS": 3.57, "HSE06, relaxed": 3.09}}, "energy_of_filling_it_from_H₂,_for_each_H,_with_electrons_at_the_conduction_edge_eV": {"from charge 0 to +1": {"r²SCAN": -0.64, "HSE06": -0.42, "DD-PBE0": -0.12, "HISS": -0.19, "HSE06, relaxed": -0.36}, "from charge +2 to +1": {"r²SCAN": 0.57, "HSE06": 0.67, "DD-PBE0": 0.35, "HISS": 0.49, "HSE06, relaxed": 0.63}}, "repeats": [{"method": "Exact exchange with RPA correlation in our DFT code, on r²SCAN's orbitals, with a screening cutoff of 200 eV and at the same k-point and structures. The program warns of so coarse a mesh, but in one InGaZnO₄ cell a 2×2×2 one moved a level and two barriers by under 0.01 eV (about 1% of a barrier). The gap and the edge are G₀W₀'s, on r²SCAN, with a 2×2×2 mesh and a screening cutoff of 100 eV, and the images' correction is r²SCAN's.", "cell's_gap_eV": 2.53, "level_(+1/−1)_from_the_conduction_edge_eV": 0.91}], "notes": ["At charge 0, in r²SCAN, the highest filled level lies over the conduction edge or within 0.6 eV of it, so in a larger cell the band may take its electrons.", "At charge −1, the film doesn't go back once the defect is undone, but in r²SCAN stays 0.84 eV over where it began."], "note_on_the_runs": "A run of rough relaxations has up to four, with the time of all and the steps of the longest.", "run_times": ["rough r²SCAN relaxations of a search, in our DFT code, 12 runs (180 atoms): 94 to 577 s each on 8 vCPUs (AMD EPYC).", "relaxations with a learned potential, and not DFT (180 atoms): 10 s on one shared H100.", "rough r²SCAN relaxations of a search, in our DFT code, 41 runs (180 atoms): 181 to 4,863 s each on 4 vCPUs (AMD EPYC, AMD EPYC 9755, Intel Xeon).", "r²SCAN relaxation and single point, in our DFT code, 4 runs (180 atoms): 258 to 704 s each on 8 vCPUs (AMD EPYC, AMD EPYC 9755).", "single points in HSE06, DD-PBE0, HISS, with the search for lower states, in our DFT code, 2 runs (180 atoms): 39 to 48 s each on one H200.", "HSE06 relaxation and single point, in our DFT code, 2 runs (180 atoms): 22 to 31 s each on one H200.", "r²SCAN force constants by finite differences, in our DFT code, 3 runs (180 atoms): 293 to 403 s each on 8 vCPUs (AMD EPYC, AMD EPYC 9755).", "single points in HSE06, DD-PBE0, HISS, with the search for lower states, in our DFT code, 2 runs (180 atoms): 41 to 148 s each on one H100.", "HSE06 relaxation and single point, in our DFT code, 2 runs (180 atoms): 24 to 63 s each on one H100.", "the molecule O₂ in each method, in our DFT code (2 atoms): 43 s on one H200.", "the molecule H₂ in each method, in our DFT code (2 atoms): 44 s on one H200.", "single point with r²SCAN, then GW, in our DFT code (180 atoms): 39 s on one H200.", "single point with r²SCAN, then the RPA, in our DFT code (180 atoms): 102 s on one H200.", "single point with r²SCAN, then the RPA, in our DFT code (180 atoms): 346 s on one H100.", "rough r²SCAN relaxations of a search, in our DFT code (180 atoms): 10 s on one H200.", "r²SCAN relaxation and single point, in our DFT code (180 atoms): 19 s on one H200.", "single points in r²SCAN, HSE06, DD-PBE0, HISS, with the search for lower states, in our DFT code (180 atoms): 139 s on one H200.", "single points in HSE06, with the search for lower states, in our DFT code (180 atoms): 42 s on one H200."]}